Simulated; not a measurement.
{"formula": "InUCl4", "space_group": "C2/c", "property": "effective masses", "method": {"name": "r²SCAN+U without spin–orbit coupling or phonons, as the bare bands' conductivity masses, averaged over each edge's carriers at 300 K", "program": "The DFT code and BoltzTraP2 26.3.1"}, "notes": ["A carrier's mass is the harmonic mean over directions.", "The distance to the next band is the least at one k-point, among the states within 0.1 eV of the edge.", "A density-of-states mass is that of one band with both spins which would hold as many carriers.", "The moments are held in their order, which a real crystal may have lost at 300 K. Another order, even of nearly the same energy, can halve or double a heavy mass.", "Values are capped at 50 mₑ. A heavier mass is only rough, and the interpolation's noise can make it far too light.", "These masses can depend strongly on the U, and with the same U two codes differed by a quarter in one of our tests. Real carriers in such a crystal may hop as small polarons, which are left out.", "In reality an actinide's 5f bands are much changed by spin–orbit coupling and by correlation, which are left out, so the figures for any edge that is made of them are only a rough guide.", "Coordinates of k are in the reciprocal axes of the conventional cell.", "The remaining notes are on the crystal's structure and ground state.", "The ground state's moments on uranium are the spins alone, without the orbital moments that spin–orbit coupling brings. The real moments on uranium, and their order, may be quite different, or they may vanish.", "In our tests on UO₂, CeO₂ and CeF₃, the gap in r²SCAN+U was about 1 to 3 eV too narrow (against the measured gaps in Chen and Kaltsoyannis, J. Phys. Chem. C 126, 11426, 2022; Lukens et al., Chemical Science, 2023; and Itoh et al., Journal of Luminescence, 2009).", "With spin–orbit coupling a gap in r²SCAN+U is usually too narrow, so it needn't be nearer the real one than the gap without.", "r²SCAN+U can choose the wrong magnetic order, or give one to a crystal that really has none."], "caution": "Some of these results are doubtful; see the notes after them.", "structure": {"cell": {"a": 16.663, "b": 6.803, "c": 7.361, "beta": 107.56}, "sites": [["In", "4e", 0, 0.238, 0.25], ["U", "4c", 0.25, 0.25, 0], ["Cl", "8f", 0.0961, 0.0888, 0.9697], ["Cl", "8f", 0.1884, 0.416, 0.6369]], "relaxed_in": "r²SCAN+U (U = 1 eV on uranium)", "starting_structure": "a calculated one from the Alexandria database"}, "values": {"electron_mass_mₑ": 4.3, "electron_masses_by_direction_mₑ": {"at 10° from the normal to the ab plane": 3.3, "along b": 4.5, "at 10° from a": 5.9}, "electron_density_of_states_mass_mₑ": 4.0, "effective_density_of_conduction_states_at_300_K_per_cm3": 2e+20, "conduction_bottom_at": "zone-boundary point k = (0.5, 0.5, −0.5)", "distance_to_the_next_conduction_band_of_its_spin_eV": 0.0, "distance_to_the_conduction_bottom_of_the_other_spin_eV": 0.21, "hole_mass_mₑ": 12, "hole_masses_by_direction_mₑ": {"at 6° from c": 8.3, "along b": 9.6, "at 6° from the normal to the bc plane": "over 50"}, "hole_density_of_states_mass_mₑ": 5.4, "effective_density_of_valence_states_at_300_K_per_cm3": 3.2e+20, "valence_top_at": "Γ", "distance_to_the_next_valence_band_of_its_spin_eV": 0.0, "distance_to_the_valence_top_of_the_other_spin_eV": 1.58}, "ground_state": {"method": "r²SCAN+U", "program": "dft", "energy_above_hull_meV_per_atom": 55, "magnetic_order": "ferromagnetic", "kind_of_order_is_decided_in_this_method": false}, "notes_on_the_results": {"notes": ["Holes, whose edge lies at Γ: 8.31 mₑ at 6° from c, 9.60 along b and 53 at 6° from the normal to the bc plane, with a harmonic mean of 12.3. Their density-of-states mass, that of one band with both spins which would hold as many carriers as all their valleys do, is 5.42 mₑ. At the edge's own wavevector, the next band of its spin lies 0.09 eV lower. Among the states within 0.1 eV of the edge, that vertical distance falls to zero. The other spin's edge lies about 1.58 eV lower.", "The remaining notes are on the crystal's structure and ground state.", "The magnetic order is undecided, since the lowest states are too close to rank with confidence.", "The gap depends on the order: in r²SCAN+U and on the same k-points, another state, with opposed spins and no net moment, has a gap that is 0.07 eV wider."], "on_the_method": {"known_error": "We have no test on magnets or on bands as narrow as its electrons' and holes', whose masses depend strongly on the functional and the U, and whose real carriers often hop as small polarons."}}, "run_times": {"this_property": ["r²SCAN+U single point with band energies, 6 runs (12 atoms, 100 k-points, spin-polarised): from 42 s (bands at 8 k-points) to 6.3 min (bands at 320 k-points) on 16 vCPUs (Intel Xeon), summing to 14 min.", "BoltzTraP2, band interpolation and Boltzmann transport (12 atoms, 15 bands, 541 irreducible k-points): 38 s on 4 vCPUs (AMD EPYC).", "Together these used 3.7 vCPU-hours."]}}